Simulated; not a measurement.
{"compound": "Fe(C9H10BN6)2", "formula": "C18H20B2FeN12", "g_per_mol": 481.9, "ligands_with_charges_guessed_from_their_bond_lengths": {"C9H10BN6": "c1cnn([BH-](n2cccn2)n2cccn2)c1, bound by 3 N"}, "crystal": "The start is a measured structure (at 180 K, Salmon et al., 2009, doi:10.1039/b902811k; COD 7053804). As it's used here, it's in P2_1/c and is made of molecules, with 4 C18H20B2FeN12 in a primitive cell.", "method": "Plane-wave PAW DFT in VASP 6.6.1, at 520 eV, without spin–orbit coupling. rev-vdW-DF2 relaxed the crystal, with its cell and in its starting symmetry unless a mode at Γ proved clearly unstable, and the free molecule. r²SCAN-D4, r²SCAN+rVV10 and, in all but the dearest crystals, PBE0-D4 are single points on those structures. The compound is taken to stay this crystal and to evaporate whole: melting, other crystal forms, the loss of a ligand and decomposition weren't calculated, so a value doesn't show that it can be sublimed. Each molecule is in a cube that keeps it over 9 Å from its images, with a dipole correction. The crystal's k-mesh is 2×2×1 for its energies, in a primitive cell of 9.9×12.7×16.7 Å, and repeats over at least 10.5 Å for its relaxation. PBE0's exact exchange is cut off at 7 Å in both phases. No larger or smaller molecule was tried in the vapour. Its vibrations weren't calculated, so it has no vapour pressure, and the crystal's stability is untested.", "known_errors": ["In a check against measurements, rev-vdW-DF2 met our marks for enthalpies and temperatures, but missed our mark for changes between like compounds. They're mostly halides, carbonyls, cyclopentadienyls and β-diketonates, with no amide or alkoxide. Some vibrations, single points and gases' shapes were redone after its first scores.", "On 69 measured crystals the enthalpy's mean error was 13% in rev-vdW-DF2, 13% in r²SCAN-D4, 19% in r²SCAN+rVV10 and 11% in PBE0-D4, with biases of +8%, +3%, +17% and +3%. Part of that is the measurements', as two of one compound differ by 13% on average, in the 39 that have several. In rev-vdW-DF2 the change between 92 like pairs was off by 14 kJ/mol (81% of its mean size), with the right sign in 40 of the 53 changes of 10 kJ/mol or more.", "On 29, the kelvins at which a measured pressure is reached were off by 8%, 12%, 8% and 12%, in that order of methods, and the pressures by a mean 1.0, 1.6, 1.0 and 1.7 powers of ten. For the 16 metal-organics, hypothetical packings included, log10 of the calculated pressure over the measured one averaged +1.2, +1.9, +0.1 and +2.4, and 9 M(acac)3's entropies of sublimation were 12 to 20% too high, which r²SCAN+rVV10's high enthalpies offset.", "Hypothetical packings were off by 24% in 25 enthalpies and 15% in 6 temperatures, in rev-vdW-DF2. The worst temperature, ZrBr4's, was off by -44%.", "A second DFT program, our DFT code, repeated 44 early crystals' static energies on the same structures. It differed by a mean 1.5% in r²SCAN+rVV10, but was always lower in rev-vdW-DF2: by 4 to 7% for compounds with carbon, and by up to 18% for halides.", "In small crystals, 680 eV (six tested) or finer grids (five) moved the static energies by 0.6% at most. Another 3 Å on the least vacuum and the mesh's least repeat (eleven) moved them by up to 0.3%, or 2% in SbI3. A larger cell for the vibrations moved six crystals' entropies by up to 1.6%, and their lowest optical modes by up to 7%, but in 39 whose first cell had forces of over 0.04 eV/Å it moved the entropy by up to 6%, and in 17 of those a low mode by 10 to 58%. ", "For a random 30 early molecules of over 35 atoms, a longer search of the gas's shapes, from another seed, gained at most 0.6 kJ/mol (0.3% of the static energy). "], "spin": {"net_unpaired_electrons": "0", "about": "No other spin of the crystal's own molecule was calculated."}, "sublimation": [{"change": "Fe(C9H10BN6)2, crystal → Fe(C9H10BN6)2, gas", "static_energy_kJ_per_mol": {"rev-vdW-DF2": 139.0, "r²SCAN-D4": 135.2, "r²SCAN+rVV10": 149.4, "PBE0-D4": 135.7, "range": "14.2 kJ/mol, 10% of their mean size"}, "enthalpy_at_298_K_kJ_per_mol_guessed_as_2RT_less": {"rev-vdW-DF2": 134.0, "r²SCAN-D4": 130.2, "r²SCAN+rVV10": 144.4, "PBE0-D4": 130.8, "range": "14.2 kJ/mol, 11% of their mean size"}}], "parts_of_the_first_static_energy_kJ_per_mol": {"parting_the_rigid_molecules_in_rev-vdW-DF2": 146.2, "their_relaxing_in_the_gas_in_rev-vdW-DF2": -7.2, "the_D4_term_of_r²SCAN-D4": 101.6, "the_D4_term_of_PBE0-D4": 161.3}, "in_rev-vdW-DF2": {"mean_bonds_Å": {"measured": {"Fe–N": 1.981}, "relaxed_crystal": {"Fe–N": 1.944}, "gas": {"Fe–N": 1.938}}, "crystal": {"density_g_per_cm3": 1.541, "short_contacts_between_molecules_Å": {"C···H": 2.73, "H···H": 2.21, "B···H": 2.94}, "space_group": "P2_1/c", "hall_symbol": "-P 2ybc", "cell_Å_and_degrees": [9.917, 16.657, 15.177, 90.0, 124.028, 90.0], "fractional_sites": "Fe 0.6935 0.8418 0.3372; N 0.7693 0.6728 0.3660; N 0.6049 0.7219 0.4330; N 0.8975 0.7529 0.5313; N 0.7751 0.9619 0.2386; N 0.4795 0.9316 0.1449; N 0.6179 0.0109 0.3098; N 0.7362 0.7373 0.3010; N 0.5572 0.7913 0.3753; N 0.8794 0.8250 0.4828; N 0.8292 0.8941 0.2998; N 0.5023 0.8591 0.1934; N 0.6551 0.9467 0.3757; C 0.8090 0.6323 0.2424; C 0.3700 0.7569 0.4086; C 0.1002 0.8303 0.6517; C 0.0246 0.9388 0.2793; C 0.2506 0.8626 0.0418; C 0.6066 0.0545 0.4440; C 0.8139 0.6090 0.3321; C 0.4946 0.7005 0.4547; C 0.0292 0.7550 0.6330; C 0.8912 0.9898 0.2255; C 0.3283 0.9353 0.0540; C 0.5872 0.0762 0.3491; C 0.7589 0.7130 0.2256; C 0.4144 0.8126 0.3596; C 0.0023 0.8722 0.5554; C 0.9802 0.8798 0.3248; C 0.3647 0.8167 0.1307; C 0.6494 0.9728 0.4574; B 0.7711 0.6865 0.4672; B 0.6095 0.9969 0.2065; H 0.8376 0.5964 0.1953; H 0.2624 0.7569 0.4105; H 0.2080 0.8515 0.7252; H 0.1393 0.9446 0.2863; H 0.1285 0.8451 0.9774; H 0.5907 0.0927 0.4954; H 0.8435 0.5518 0.3736; H 0.5122 0.6469 0.5009; H 0.0617 0.7027 0.6839; H 0.8718 0.0447 0.1812; H 0.2882 0.9893 0.0055; H 0.5512 0.1326 0.3059; H 0.7387 0.7543 0.1639; H 0.3529 0.8665 0.3143; H 0.0141 0.9332 0.5350; H 0.0483 0.8288 0.3749; H 0.3526 0.7565 0.1528; H 0.6747 0.9317 0.5205; H 0.8021 0.6258 0.5188; H 0.5771 0.0576 0.1551"}, "gas": {"Fe(C9H10BN6)2": {"search": "The learned potential OrbMol-v2 relaxed 8 shaken starts, with any groups turned, and no other isomer tried. DFT relaxed the shape that it has in the crystal's start, and the potential's lowest. They ended within 0.3 kJ/mol.", "ligand_atoms_at_bonding_distance": "Fe has 6 N", "dipole_D": 0.0, "structure_Å": "Fe 0.000 0.000 0.000; N 1.535 2.430 -0.027; N -0.109 2.185 -1.864; N 1.986 0.862 -1.891; N 0.109 -2.185 1.864; N -1.986 -0.862 1.891; N -1.535 -2.430 0.027; N 0.955 1.496 0.780; N -0.849 1.227 -1.237; N 1.450 -0.226 -1.267; N 0.849 -1.227 1.237; N -1.450 0.226 1.267; N -0.955 -1.496 -0.780; C 1.954 3.051 2.066; C -2.200 2.432 -2.577; C 3.093 -0.912 -2.645; C 2.200 -2.432 2.577; C -3.093 0.912 2.645; C -1.954 -3.051 -2.066; C 2.143 3.377 0.729; C -0.903 2.923 -2.677; C 2.978 0.471 -2.726; C 0.903 -2.923 2.677; C -2.978 -0.471 2.726; C -2.143 -3.377 -0.729; C 1.204 1.864 2.050; C -2.117 1.369 -1.663; C 2.115 -1.305 -1.717; C 2.117 -1.369 1.663; C -2.115 1.305 1.717; C -1.204 -1.864 -2.050; B 1.400 2.248 -1.552; B -1.400 -2.248 1.552; H 2.309 3.596 2.934; H -3.082 2.793 -3.094; H 3.788 -1.548 -3.182; H 3.082 -2.793 3.094; H -3.788 1.548 3.182; H -2.309 -3.596 -2.934; H 2.661 4.207 0.259; H -0.488 3.737 -3.261; H 3.525 1.203 -3.313; H 0.488 -3.737 3.261; H -3.525 -1.203 3.313; H -2.661 -4.207 -0.259; H 0.832 1.259 2.872; H -2.892 0.704 -1.292; H 1.854 -2.294 -1.353; H 2.892 -0.704 1.292; H -1.854 2.294 1.353; H -0.832 -1.259 -2.872; H 1.951 3.132 -2.163; H -1.951 -3.132 2.163"}}}, "run_times": ["r²SCAN single point on a molecule, to choose its spin, in VASP (53 atoms): 135 s on 16 vCPUs (Intel Xeon).", "rev-vdW-DF2 relaxation of a crystal and its cell in VASP (212 atoms): 1,863 s on 32 vCPUs (AMD EPYC).", "single points on a crystal, up to r²SCAN+rVV10, in VASP (212 atoms): 1,602 s on 32 vCPUs (AMD EPYC).", "single points on a crystal, up to PBE0, in VASP (212 atoms): 17,286 s on 32 vCPUs (AMD EPYC).", "rev-vdW-DF2 single point on a molecule in its crystal's shape, in VASP (53 atoms): 322 s on 16 vCPUs (AMD EPYC).", "a search of a molecule's shapes, with the learned potential OrbMol-v2 (53 atoms): 70 s on 8 vCPUs (AMD EPYC).", "rev-vdW-DF2 relaxation of a molecule in VASP, 2 runs (53 atoms): 791 to 1,185 s each on 16 vCPUs (AMD EPYC, Intel Xeon).", "single points on a molecule, up to r²SCAN+rVV10, in VASP (53 atoms): 543 s on 16 vCPUs (AMD EPYC).", "single points on a molecule, up to PBE0, in VASP (53 atoms): 494 s on 16 vCPUs (AMD EPYC)."]}